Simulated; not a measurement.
{"material": "amorphous In₇₉Mg₂₁ oxide", "nominal_atomic_percent": {"In": 32.99, "Mg": 8.77, "O": 58.25}, "how_its_cells_were_made": "The learned potential PET-MAD-S 1.6 cooled 6 melts of about 102 atoms (starting temperature 3300 to 3700 K) at 73 to 230 K/ps, with its pressure corrected to DFT's, to 45% of their starting temperature, and then to 300 K in a few ps. VASP, in r²SCAN+rVV10 without spin, then relaxed each glass's atoms and volume at 0 K. Springs kept the hot anions from pairing. So fast a quench leaves more disorder than a real glass has, and the composition may really crystallise or unmix.", "remarks": ["Some of these results are doubtful; see the notes after them."], "cell": "Number 3 of 5. One cell's values scatter about the glass's.", "atoms_in_the_cell": {"In": 34, "Mg": 9, "O": 60}, "structure": {"method": "A learned potential's quench, last relaxed in r²SCAN+rVV10 by our DFT code.", "cubic_cell_side_angstrom": 10.907, "positions_angstrom": {"In": [[1.29, 9.66, 7.89], [1.35, 6.07, 1.32], [1.54, 0.34, 5.07], [1.17, 9.15, 0.11], [6.81, 8.3, 3.54], [8.6, 1.07, 3.83], [4.81, 10.81, 3.58], [0.92, 1.05, 1.93], [4.36, 4.15, 10.11], [0.94, 6.39, 5.65], [5.59, 4.61, 7.2], [9.84, 9.33, 2.41], [4.59, 9.84, 8.93], [6.98, 9.76, 0.6], [9.45, 1.14, 10.74], [10.06, 1.39, 7.29], [2.39, 3.74, 6.86], [6.71, 7.45, 6.54], [6.73, 2.0, 1.35], [7.84, 4.38, 9.64], [8.84, 6.9, 0.47], [3.77, 8.62, 5.94], [3.14, 6.88, 8.84], [3.68, 3.25, 2.23], [6.25, 2.89, 4.81], [4.36, 7.7, 1.19], [9.53, 8.68, 5.59], [0.02, 6.8, 8.62], [0.28, 4.03, 9.47], [1.87, 1.42, 9.9], [0.71, 3.48, 4.05], [6.52, 5.11, 2.06], [9.2, 4.8, 6.69], [3.95, 5.79, 4.13]], "Mg": [[4.18, 1.16, 7.29], [6.72, 1.35, 8.94], [6.27, 7.17, 9.68], [8.86, 9.47, 8.76], [9.4, 3.67, 1.97], [4.18, 0.91, 0.33], [1.77, 8.66, 3.43], [9.51, 6.17, 3.7], [7.02, 10.64, 6.16]], "O": [[8.01, 9.11, 7.01], [7.05, 5.86, 0.04], [10.72, 7.69, 1.13], [2.37, 8.05, 1.6], [1.88, 3.02, 8.67], [3.06, 10.03, 4.23], [8.56, 0.54, 8.97], [5.13, 4.11, 3.6], [3.78, 0.83, 9.23], [2.22, 4.74, 5.04], [10.57, 10.5, 0.76], [8.17, 0.4, 1.6], [8.08, 8.33, 1.86], [10.25, 4.85, 4.93], [5.53, 9.42, 2.22], [0.18, 4.72, 2.34], [5.54, 3.72, 0.93], [8.56, 1.16, 5.93], [2.68, 7.4, 4.64], [9.42, 3.33, 8.25], [5.45, 6.79, 2.75], [0.42, 0.51, 8.72], [7.92, 8.43, 10.07], [4.8, 1.39, 2.16], [5.1, 6.21, 5.84], [1.46, 5.95, 10.08], [8.02, 7.14, 4.8], [10.83, 7.68, 4.1], [9.67, 5.54, 9.88], [8.54, 5.47, 2.2], [8.56, 9.86, 4.07], [4.8, 8.07, 7.82], [5.74, 9.09, 5.23], [3.1, 5.3, 2.17], [0.61, 10.32, 3.3], [0.06, 10.14, 6.23], [2.18, 2.11, 3.29], [1.82, 7.6, 7.26], [2.62, 8.92, 9.49], [4.41, 2.86, 6.36], [0.87, 2.15, 5.9], [8.38, 2.97, 0.28], [9.86, 6.9, 6.81], [10.72, 8.77, 9.2], [3.19, 2.75, 0.22], [2.96, 10.49, 6.81], [7.62, 2.87, 3.09], [0.62, 5.04, 7.46], [5.83, 0.19, 7.65], [6.3, 0.85, 4.63], [6.11, 3.32, 8.97], [6.1, 0.65, 10.69], [7.0, 6.02, 8.13], [7.31, 4.06, 6.11], [3.74, 4.94, 8.19], [10.26, 2.09, 2.99], [4.42, 6.29, 10.43], [2.33, 0.09, 0.65], [5.32, 8.77, 10.56], [0.23, 2.4, 0.09]]}}, "density": {"method": "The volume that VASP's r²SCAN+rVV10 gave after the learned potential's quench.", "known_error": "It was 4% from the measured density (root mean square) in 45 oxide glasses and dense films.", "g_per_cm3": 6.51}, "thermal_conductivity": {"method": "Calculated by the harmonic theory of Allen and Feldman, in r²SCAN+rVV10 without spin, by our plane-wave PAW DFT code. That relaxed the cell's atoms again at its volume, to 0.003 eV/Å, and found its force constants by perturbation theory, at 500 eV and Γ. They were interpolated to 4×4×4 wavevectors, with the long-ranged forces of the Born charges. A mode's diffusivity sums its couplings to the others by the heat flux, and we gave that sum's delta function a Gaussian's standard deviation of 1 meV, which is four spacings of the lower half of the modes. The modes have Bose–Einstein statistics, and the structure is frozen at every temperature. Anharmonicity, the long free paths of sound waves, any electrons' heat and a film's interfaces are left out.", "known_error": "It usually reads low, and it failed its check on films. For about 55 bulk oxide glasses at room temperature, it gave a median 0.8 of the measured value, and 0.65 to 1.1 for eight in ten. About a quarter of those were measured as diffusivities, which we multiplied by our own heat capacities. For 19 oxide and nitride films the median was 0.8 too, but that range was 0.5 to 1.6, and it predicted the changes between one laboratory's films no better than assuming none. In–Zn and In–Ga–Zn oxides read 0.45 to 0.75, and no oxide of Hf or Zr could be checked. Other temperatures are nearly unchecked, and the cold values can be much lower still, as Si₃N₄'s was at 100 K.", "at_300_k_w_per_m_k": 0.864, "along_x_y_and_z_at_300_k_w_per_m_k": [0.882, 0.874, 0.835], "by_temperature_w_per_m_k": {"100 K": 0.467, "150 K": 0.627, "200 K": 0.738, "250 K": 0.813, "300 K": 0.864, "400 K": 0.925, "500 K": 0.957, "600 K": 0.975}}, "dielectric_response": {"method": "Perturbation theory in r²SCAN+rVV10 by our DFT code, on a shifted 2×2×2 mesh, with the ions' part from the harmonic modes at Γ. One soft mode can dominate that part in a cell.", "known_error": "These weren't themselves checked against measurements. In 356 oxide cells both constants were a median 2% above those of a method in VASP, whose static constant erred by about 25% against measured oxides. That one was 1.6 to 1.8 times too high for five of nine films with much La or Zr, and only 0.4 to 0.6 of the four highest measured constants, those of Nb₂O₅, SrTa₂O₆, LaLuO₃ and a bismuth borate.", "electronic_dielectric_constant": 4.33, "static_dielectric_constant": 17.2, "mean_born_charges_e": {"In": 3.25, "Mg": 2.06, "O": -2.15}}, "notes_on_the_results": {"remarks": ["1 of the 6 melts showed Bragg peaks at first, and ended amorphous only when cooled again, faster.", "1 of the 6 melts ended with crystallites or stacked layers, and is left out."]}, "run_times": ["r²SCAN+rVV10 relaxation, perturbation theory with a field and Allen–Feldman sums in our DFT code (103 atoms): 642 s on 16 vCPUs (AMD EPYC)."]}